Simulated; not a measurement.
{"formula": "TlMnAuCl6", "space_group": "C2", "property": "refractive index and optical absorption", "method": {"name": "r²SCAN+U+rVV10 by independent particles, moved to HSE06's gap, without excitons, local fields, phonons or spin–orbit coupling", "program": "dft", "known_error": "We have no test on magnets, and in our tests on 54 other crystals with direct gaps over 1.2 eV, it missed the refractive index measured below the gap by 3% on average."}, "notes": ["In a magnet one shift for all transitions is crude, and those within an ion's own shell, which colour many such crystals, are missing. If p, d or f levels of Tl and Au form a band edge, spin–orbit coupling mixes them, which can brighten a weak or forbidden transition, though not one that parity forbids.", "The onsets share the error of HSE06's gap. In our tests on 44 magnetic insulators of 3d metals, HSE06 missed the measured gap, mostly an edge of absorption, by 0.7 eV on average, and was usually too wide.", "The remaining notes are on the crystal's structure and ground state.", "In our tests on five chlorides and bromides, the gap in r²SCAN with a U was up to 1.5 eV too narrow.", "r²SCAN+U+rVV10 can choose the wrong magnetic order, or give one to a crystal that really has none."], "caution": "The crystal's structure or ground state is in some doubt; see the notes after the results.", "structure": {"cell": {"a": 7.008, "b": 10.497, "c": 6.997, "beta": 96.88}, "sites": [["Tl", "2a", 0, 0, 0], ["Mn", "2b", 0, 0.3135, 0.5], ["Au", "2b", 0, 0.677, 0.5], ["Cl", "4c", 0.1412, 0.5164, 0.693], ["Cl", "4c", 0.1678, 0.1997, 0.7624], ["Cl", "4c", 0.1822, 0.8302, 0.6779]], "relaxed_in": "r²SCAN+U+rVV10 (U = 1.7 eV on Mn)", "starting_structure": "a calculated one from the Alexandria database"}, "values": {"refractive_index_at_long_wavelengths": 2.11, "electronic_permittivity": 4.45, "refractive_index_at_589_nm": 2.16, "refractive_index_at_589_nm_by_polarisation": {"at 32° from c": 1.87, "along b": 2.25, "at 39° from a": 2.34}, "birefringence_at_long_wavelengths": 0.387, "birefringence_at_589_nm": 0.472, "abbe_number": null, "onset_of_direct_absorption_at_1_per_μm_eV": 1.72, "onset_above_band_gap_eV": 0.12, "onset_of_direct_absorption_at_10_per_μm_eV": 1.84, "direct_absorption_at_589_nm_per_μm": 11, "efficiency_of_an_ideal_solar_cell_0.5_μm_thick_by_direct_absorption_percent": 26.0}, "ground_state": {"method": "r²SCAN+U+rVV10", "program": "dft", "energy_above_hull_meV_per_atom": 86, "magnetic_order": "antiferromagnetic", "kind_of_order_is_decided_in_this_method": false}, "notes_on_the_results": {"notes": ["Every transition is moved up by 0.68 eV, which makes the least direct gap 1.72 eV, as in HSE06. The band gap in HSE06 is 1.59 eV, and without phonons nothing is absorbed between the two.", "The transition across r²SCAN+U+rVV10's least direct gap is forbidden or nearly so: its Kane energy 2|p|²/m is under 0.01 eV. No transition at that point up to 3.0 eV higher has a mean Kane energy of 1 eV.", "The polarisations' onsets lie close together: their spread, from where one reaches 1 per μm to where all do, is 0.03 eV.", "Up to 9 eV, the mean ε₂, smoothed by 0.1 eV, has 6 peaks, of which the lowest in energy and the most prominent are 2.7 at 1.9 eV, 1.9 at 4.1 eV, 3.4 at 5.5 eV and 3.5 at 6.8 eV.", "Light of 589 nm lies above the direct gap, so the index there is the real part of a complex one, which we haven't tested and which can change fast with the wavelength. The mean index doesn't rise from 656 nm to 486, where it is 2.52 and 1.93, so it has no Abbe number.", "Sunlight (AM1.5G) offers 25.8 mA/cm² above the band gap of 1.59 eV, of which a film 500 nm thick on a mirror, with no reflection at its front, absorbs 21.9 by direct transitions. With only the radiative loss of a perfect absorber with that gap, a film's efficiency would be 26.0%.", "The remaining notes are on the crystal's structure and ground state.", "The magnetic order is undecided, since the lowest states are too close to rank with confidence.", "The gap depends on the order: in r²SCAN+U+rVV10 and on the same k-points, another state, with a net moment of 5.0 μB per formula unit, has a gap that is 0.19 eV narrower."]}, "run_times": {"this_property": ["HSE06 single point with band energies (18 atoms, 18 k-points, bands at 9 k-points, spin-polarised): 75 s on 16 vCPUs (AMD EPYC).", "r²SCAN+U+rVV10 single point with independent-particle optics (18 atoms, 98 k-points, 190 bands, k·p interpolation between the k-points, spin-polarised): 83 s on 16 vCPUs (AMD EPYC).", "r²SCAN+U+rVV10 single point with independent-particle optics (18 atoms, 98 k-points, 1 k-point for the optics, 38 empty bands, spin-polarised): 46 s on 16 vCPUs (AMD EPYC).", "Together these used 54 vCPU-minutes."]}}